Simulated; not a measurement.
{"formula": "TlSn2Br5", "space_group": "I4/mcm", "property": "infrared spectrum", "method": {"name": "r²SCAN+rVV10, from the harmonic vibrations at Γ and the Born charges, with the response to a field in r²SCAN", "program": "dft", "known_error": "In our tests of r²SCAN on 200 measured infrared and Raman lines of 41 crystals, half of the frequencies were within 1.6% and nine in ten within 7%, soft ones worst, but no intensity was compared with a measurement."}, "notes": ["By symmetry, the optical modes are 3A1g + 2B1g + 3B2g + 5Eg, seen in Raman spectra alone; 4A2u + 7Eu, seen in infrared spectra alone; and 2A1u + 3A2g + 3B1u + B2u, seen in neither.", "Only a few kinds of bond are examined in naming a mode's motion, so it may also stretch others.", "The lines are at their harmonic, transverse frequencies. Stability away from Γ wasn't calculated. Intensities are areas, averaged over directions and for a mole of the formula as it's written. A relative one has the largest as 100, and is null where symmetry forbids the line. Brackets give the direction of the field that is absorbed. Only the main shares of the kinetic energy are given.", "The values leave out spin–orbit coupling.", "The remaining notes are on the crystal's structure and ground state.", "Without spin–orbit coupling, the gap in r²SCAN+rVV10 of a halide of Tl or Pb is typically about 10% too narrow."], "caution": "Some of these results are doubtful; see the notes after them.", "values": {"infrared_active_lines": 11, "strongest_line_cm-1": 14, "its_intensity_km_per_mol": 850, "total_intensity_km_per_mol": 1440, "highest_polar_longitudinal_frequency_cm-1": 184, "lines": [{"frequency_cm-1": 14, "symmetry": "Eu (⊥ c)", "relative_intensity": 100, "raman_active": false, "kinetic_energy": "Sn 64%, Br 35%", "motion": "stretches Sn–Br"}, {"frequency_cm-1": 27, "symmetry": "Eg", "relative_intensity": null, "raman_active": true, "kinetic_energy": "Tl 78%, Sn 18%"}, {"frequency_cm-1": 33, "symmetry": "Eu (⊥ c)", "relative_intensity": 8, "raman_active": false, "kinetic_energy": "Tl 67%, Br 18%"}, {"frequency_cm-1": 35, "symmetry": "A2g", "relative_intensity": null, "raman_active": false, "kinetic_energy": "Tl 95%"}, {"frequency_cm-1": 38, "symmetry": "B1u", "relative_intensity": null, "raman_active": false, "kinetic_energy": "Sn 73%, Br 27%"}, {"frequency_cm-1": 42, "symmetry": "A2u (∥ c)", "relative_intensity": 8, "raman_active": false, "kinetic_energy": "Tl 73%, Br 23%"}, {"frequency_cm-1": 47, "symmetry": "A1u", "relative_intensity": null, "raman_active": false, "kinetic_energy": "Br 100%"}, {"frequency_cm-1": 48, "symmetry": "B1g", "relative_intensity": null, "raman_active": true, "kinetic_energy": "Sn 97%", "motion": "stretches Sn–Br"}, {"frequency_cm-1": 51, "symmetry": "Eg", "relative_intensity": null, "raman_active": true, "kinetic_energy": "Sn 47%, Br 37%, Tl 16%"}, {"frequency_cm-1": 53, "symmetry": "Eu (⊥ c)", "relative_intensity": 2, "raman_active": false, "kinetic_energy": "Br 51%, Sn 41%"}, {"frequency_cm-1": 54, "symmetry": "B1u", "relative_intensity": null, "raman_active": false, "kinetic_energy": "Br 86%"}, {"frequency_cm-1": 57, "symmetry": "A1g", "relative_intensity": null, "raman_active": true, "kinetic_energy": "Sn 67%, Br 33%"}, {"frequency_cm-1": 67, "symmetry": "A2g", "relative_intensity": null, "raman_active": false, "kinetic_energy": "Br 85%"}, {"frequency_cm-1": 72, "symmetry": "Eg", "relative_intensity": null, "raman_active": true, "kinetic_energy": "Br 92%"}, {"frequency_cm-1": 74, "symmetry": "Eu (⊥ c)", "relative_intensity": 4, "raman_active": false, "kinetic_energy": "Br 86%"}, {"frequency_cm-1": 75, "symmetry": "A2u (∥ c)", "relative_intensity": 0, "raman_active": false, "kinetic_energy": "Br 95%"}, {"frequency_cm-1": 76, "symmetry": "B2u", "relative_intensity": null, "raman_active": false, "kinetic_energy": "Br 100%"}, {"frequency_cm-1": 77, "symmetry": "B2g", "relative_intensity": null, "raman_active": true, "kinetic_energy": "Sn 54%, Br 46%"}, {"frequency_cm-1": 80, "symmetry": "Eg", "relative_intensity": null, "raman_active": true, "kinetic_energy": "Br 99%"}, {"frequency_cm-1": 80, "symmetry": "B1g", "relative_intensity": null, "raman_active": true, "kinetic_energy": "Br 97%"}, {"frequency_cm-1": 84, "symmetry": "A2u (∥ c)", "relative_intensity": 5, "raman_active": false, "kinetic_energy": "Br 79%, Sn 21%"}, {"frequency_cm-1": 89, "symmetry": "A1g", "relative_intensity": null, "raman_active": true, "kinetic_energy": "Br 82%, Sn 18%"}, {"frequency_cm-1": 94, "symmetry": "B2g", "relative_intensity": null, "raman_active": true, "kinetic_energy": "Br 100%"}, {"frequency_cm-1": 98, "symmetry": "Eu (⊥ c)", "relative_intensity": 3, "raman_active": false, "kinetic_energy": "Br 90%", "motion": "stretches Sn–Br"}, {"frequency_cm-1": 109, "symmetry": "A1u", "relative_intensity": null, "raman_active": false, "kinetic_energy": "Br 100%"}, {"frequency_cm-1": 111, "symmetry": "A2g", "relative_intensity": null, "raman_active": false, "kinetic_energy": "Sn 86%", "motion": "stretches Sn–Br"}, {"frequency_cm-1": 121, "symmetry": "Eu (⊥ c)", "relative_intensity": 3, "raman_active": false, "kinetic_energy": "Br 92%", "motion": "stretches Sn–Br"}, {"frequency_cm-1": 130, "symmetry": "B1u", "relative_intensity": null, "raman_active": false, "kinetic_energy": "Br 86%", "motion": "stretches Sn–Br"}, {"frequency_cm-1": 137, "symmetry": "Eg", "relative_intensity": null, "raman_active": true, "kinetic_energy": "Br 68%, Sn 31%", "motion": "stretches Sn–Br"}, {"frequency_cm-1": 147, "symmetry": "A1g", "relative_intensity": null, "raman_active": true, "kinetic_energy": "Br 85%", "motion": "stretches Sn–Br"}, {"frequency_cm-1": 150, "symmetry": "Eu (⊥ c)", "relative_intensity": 15, "raman_active": false, "kinetic_energy": "Br 80%, Sn 20%", "motion": "stretches Sn–Br"}, {"frequency_cm-1": 159, "symmetry": "A2u (∥ c)", "relative_intensity": 21, "raman_active": false, "kinetic_energy": "Br 56%, Sn 43%", "motion": "stretches Sn–Br"}, {"frequency_cm-1": 175, "symmetry": "B2g", "relative_intensity": null, "raman_active": true, "kinetic_energy": "Br 54%, Sn 46%", "motion": "stretches Sn–Br"}]}, "structure": {"cell": {"a": 8.291, "c": 14.249}, "sites": [["Tl", "4a", 0, 0, 0.25], ["Sn", "8h", 0.1749, 0.6749, 0], ["Br", "4c", 0, 0, 0], ["Br", "16l", 0.1604, 0.6604, 0.3606]], "relaxed_in": "r²SCAN+rVV10", "starting_structure": "a calculated one from the Materials Project"}, "ground_state": {"method": "r²SCAN+rVV10", "program": "dft", "energy_above_hull_meV_per_atom": 0, "magnetic_order": "none"}, "notes_on_the_results": {"notes": ["The Born charges, as means over directions and each element's atoms, are 2.11 for Tl, 3.63 for Sn and −1.87 for Br. A line's dipole needn't follow from the mean Born charges, since their principal values run from 2.64 to 4.37 for Sn and from −3.10 to −1.00 for Br.", "The polar mode at 14 cm⁻¹ is so soft that a small error in the forces would move it far.", "The lowest vibration at Γ, at 14 cm⁻¹, is too near zero to tell whether the crystal would distort."]}, "run_times": {"this_property": ["r²SCAN+rVV10 finite-difference Γ-point phonons with their ground state (16 atoms, 32 k-points): 44 s on 16 vCPUs (AMD EPYC).", "r²SCAN DFPT permittivity and Born charges with their ground state (16 atoms, 32 k-points, further k-points of its own for the field's response): 27 s on 16 vCPUs (AMD EPYC).", "Together these used 19 vCPU-minutes."]}}